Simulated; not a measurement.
{"formula": "KSr2MnBr8", "space_group": "P2/m", "property": "relaxed structure and formation energy", "method": {"name": "r²SCAN+U+rVV10 (U = 1.7 eV on Mn)", "program": "dft", "known_error": "On oxides and halides with a U in our tests, it missed measured formation enthalpies by 0.03 eV per atom and volumes by 2% on average. Its competing phases and elements may have used any of our builds. Put on one zero, their energies agreed within 0.13 meV per atom in nine of ten, but about one magnetic run in fifty ended in another state."}, "notes": ["A learned potential took the relaxation's first steps, and DFT finished it. No distortion of lower symmetry was looked for, except any that an order of spins or orbitals brings, so the crystal may be unstable against one.", "The hull is built from a list of measured and predicted phases of these elements, in the same method. Most of those were relaxed by a learned potential and then loosely by DFT, which in a few left the potential's cell as it was.", "The energies of the metals with a U, and of O₂, F₂ and Cl₂, each have a shift that is fitted to measured formation enthalpies.", "A label such as Br1 counts that element's sites, in the structure's order.", "The formation energy is relative to bcc K, fcc Sr (ferromagnetic in r²SCAN+rVV10, unlike the real metal; the moments lower that metal by about 8 meV per Sr atom), Mn's fitted energy and solid Br₂.", "Our list of phases has no other structure of this formula, so none was compared.", "Its gap is called direct or indirect in the zone of the magnetic cell, which is twice as large as the crystal's primitive cell and folds its bands.", "In our tests on five chlorides and bromides, the gap in r²SCAN with a U was up to 1.5 eV too narrow.", "r²SCAN+U+rVV10 can choose the wrong magnetic order, or give one to a crystal that really has none."], "caution": "Some of these results are doubtful; see the notes after them.", "values": {"formation_energy_eV_per_atom": -1.752, "energy_above_hull_meV_per_atom": 120, "band_gap_eV": 0.42, "gap_is_direct": false, "least_direct_gap_eV": 0.46, "density_g_per_cm3": 3.65, "volume_Å3_per_atom": 34.4, "magnetic_order": "antiferromagnetic", "kind_of_order_is_decided_in_this_method": false, "net_moment_μB_per_formula_unit": 0.0, "dimensions_of_bonding": 3, "is_polar": false, "nearest_neighbours_Å": {"Mn–Br": 2.49, "Sr–Br": 3.0, "K–Br": 3.09}, "neighbours": {"K": "6 Br (2 at 3.09 and 4 at 3.23 Å)", "Sr": "6 Br (2 at 3.00, 2 at 3.03 and 2 at 3.11 Å) [SrBr₆ octahedron, angles 77 to 98°]", "Mn": "6 Br (4 at 2.49 and 2 at 2.85 Å) [MnBr₆ octahedron, uneven bonds]", "Br1": "2 Sr at 3.00 Å and 1 K at 3.09 Å", "Br2": "1 Mn at 2.85 Å and 2 Sr at 3.03 Å", "Br3": "1 Mn at 2.49 Å, 1 Sr at 3.11 Å and 1 K at 3.23 Å"}, "lowest_mixture_of_other_formulas": [{"formula": "Sr2MnBr6", "space_group": "P2_1/c", "share_of_atoms": 0.375, "formation_energy_eV_per_atom": -2.037, "structure_is_from": "Alexandria"}, {"formula": "KSr2Br5", "space_group": "P2_1/c", "share_of_atoms": 0.333, "formation_energy_eV_per_atom": -2.334, "structure_is_from": "the Materials Project"}, {"formula": "KBr3", "space_group": "Pnma", "share_of_atoms": 0.167, "formation_energy_eV_per_atom": -1.036, "structure_is_by_analogy": true}, {"formula": "MnBr2", "space_group": "P-3m1", "share_of_atoms": 0.125, "formation_energy_eV_per_atom": -1.259, "structure_is_from": "the Materials Project"}], "energy_above_that_mixture_meV_per_atom": 120}, "structure": {"cell": {"a": 6.469, "b": 8.967, "c": 7.123, "beta": 92.27}, "sites": [["K", "1a", 0, 0, 0], ["Sr", "2l", 0.5, 0.2616, 0.5], ["Mn", "1b", 0, 0.5, 0], ["Br", "2m", 0.273, 0, 0.6537], ["Br", "2n", 0.2313, 0.5, 0.6681], ["Br", "4o", 0.2356, 0.3027, 0.1297]], "relaxed_in": "r²SCAN+U+rVV10 (U = 1.7 eV on Mn)", "before_relaxation": {"source": "a calculated one from the Alexandria database", "space_group": "P2/m", "cell": {"a": 6.702, "b": 9.126, "c": 7.215, "beta": 92.03}, "sites": [["K", "1a", 0, 0, 0], ["Sr", "2l", 0.5, 0.2624, 0.5], ["Mn", "1b", 0, 0.5, 0], ["Br", "2m", 0.2862, 0, 0.6587], ["Br", "2n", 0.2458, 0.5, 0.6742], ["Br", "4o", 0.2169, 0.3081, 0.138]]}}, "notes_on_the_results": {"notes": ["The lowest orders that were compared lie within 1 meV per magnetic atom of each other, so in this method the crystal would order only below about 10 K, if at all, unless other pairs of spins couple more strongly.", "Through its 6 Br, Sr shares edges with 2 Sr, and corners with 4 Mn. Through its 6 Br, Mn shares corners with 8 Sr. That count leaves out K.", "The magnetic order is undecided, since the lowest states are too close to rank with confidence.", "The gap depends on the order: in r²SCAN+U+rVV10 and on the same k-points, another state, with a net moment of 4.0 μB per formula unit, has a gap that is 0.06 eV narrower.", "Occupations of the d shells' natural orbitals, out of 1 for each spin, with U = 1.7 eV on Mn: Mn, majority 1.00 × 3, 0.99, 0.72 and minority 0.22, 0.12, 0.06, 0.04 × 2.", "The electrons with a U may settle in several states, and this is the lowest that a search found in this cell."]}, "run_times": {"relaxation_and_ground_state": ["The learned potential PET-OMat, first guess at the structure, which DFT may not use (12 atoms): 7 s on 4 vCPUs (Intel Xeon).", "r²SCAN+U+rVV10 single point, 3 runs (12 atoms, spin-polarised): from 15 s to 21 s (both of those: 24 k-points) on 4 vCPUs (Intel Xeon), summing to 52 s.", "r²SCAN+U+rVV10 single point, 15 runs (spin-polarised): from 10 s (24 atoms, 8 k-points, light settings) to 59 s (12 atoms, 128 k-points) on 16 vCPUs (Intel Xeon), summing to 5.0 min.", "r²SCAN+U+rVV10 search for the lowest filling of the orbitals, 2 runs (spin-polarised, light settings): 30 s (12 atoms, 8 k-points) and 38 s (24 atoms, 4 k-points) on 4 vCPUs (Intel Xeon).", "r²SCAN+U+rVV10 relaxation (12 atoms, 48 k-points, spin-polarised, 9 steps): 26 s on 16 vCPUs (Intel Xeon).", "r²SCAN+U+rVV10 single point with band energies, 2 runs (24 atoms, 54 k-points, spin-polarised): 57 s (bands at 19 k-points) and 96 s (bands at 64 k-points) on 16 vCPUs (Intel Xeon).", "Together these used 2.3 vCPU-hours."]}}